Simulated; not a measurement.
{"formula": "TiMoCr4", "space_group": "F-43m", "property": "electric field gradients and quadrupole couplings", "method": {"name": "r²SCAN", "program": "dft", "known_error": "In our tests on 74 crystals, 83 quadrupole couplings of various elements lay typically 10% from the measured ones, and within 25% four times in five, though small ones can be far off."}, "notes": ["The gradients are for atoms at rest. Vzz is the tensor's principal value of largest size. A coupling is the size of eQVzz/h, for the isotope's tabulated quadrupole moment Q (Stone, IAEA, INDC(NDS)-0833, 2021).", "The remaining notes are on the crystal's structure and ground state.", "r²SCAN puts the magnetic metals Cr, Fe and Co too low in energy beside many of their compounds, so one that has been made can seem unstable, most of all where that element is among its competing phases."], "values": {"sites": {"Ti": {"Vzz_1e21_V_per_m2": 0.0}, "Mo": {"Vzz_1e21_V_per_m2": 0.0}, "Cr": {"Vzz_1e21_V_per_m2": -2.16, "asymmetry": 0.0, "Vzz_axis": "along ⟨111⟩", "isotope": "53Cr", "quadrupole_coupling_size_MHz": 7.82, "highest_NQR_line_MHz": 3.91}}}, "structure": {"cell": {"a": 6.791}, "sites": [["Ti", "4a", 0, 0, 0], ["Mo", "4c", 0.25, 0.25, 0.25], ["Cr", "16e", 0.6248, 0.6248, 0.6248]], "relaxed_in": "r²SCAN", "starting_structure": "a calculated one from the Alexandria database"}, "ground_state": {"method": "r²SCAN", "program": "dft", "energy_above_hull_meV_per_atom": 205, "magnetic_order": "none"}, "notes_on_the_results": {"notes": ["Among the atoms of Cr, Vzz lies along 4 different directions.", "By Löwdin's projections, Cr's d orbitals hold 5.25 electrons, and dxy + dx²−y² − (dxz + dyz)/2 − dz² is −0.08, with z along the axis of Vzz. These counts move charge from anions to cations, so they compare only between sites with like neighbours, and to about 0.03 electron. A positive imbalance makes Vzz more positive, but uneven p orbitals, which aren't counted, often outweigh it."]}, "run_times": {"this_property": ["r²SCAN single point with electric field gradients, 2 runs (6 atoms): 13 s (13×13×13 k-mesh) and 21 s (17×17×17 k-mesh) on 4 vCPUs (AMD EPYC).", "r²SCAN single point (6 atoms, 10×10×10 k-mesh): 10 s on 4 vCPUs (AMD EPYC).", "Together these used 2.9 vCPU-minutes."]}}